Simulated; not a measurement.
{"fragment": "cyclo[CH2CH2CH2CH2CH2CH2]", "formula": "C6H12", "face": "C54-TiSi₂(131)", "about": "Part of a network of reactions for the thermal atomic layer deposition of TiSi2 on itself. The slab was cut from the crystal at rev-vdW-DF2's lattice (a = 4.805, b = 8.267, c = 8.541 Å), and is 7.5 Å thick, with its lowest 50% of atoms held and Si and Ti outermost. In rev-vdW-DF2 its surface energy is 10% above that of the lowest face that was tried, (111), at chemical potentials midway between those of the film's equilibria with its two neighbouring solids. In rev-vdW-DF2's tests of this slab with Cl, CO and an adatom, a finer k-mesh than the energies' moved an energy of adsorption by up to 0.01 eV (0.8%), a wider cell (where the site was the same) by 0.008 eV (0.5%), and more held layers by 0.01 eV (0.7%), where the percentages are of those energies' mean size. By rev-vdW-DF2's static energies this ending would take up more Si even at the film's Si-poor limit, so a lone fragment here binds to a face that would probably be partly covered. The film is taken to be this form of the crystal, though it may grow in another, or be amorphous.", "method": "Plane-wave PAW DFT. rev-vdW-DF2 made the structures and vibrations, from starts that learned potentials proposed, and r²SCAN+rVV10, optB88-vdW and RPBE are single points on those structures. optB88-vdW is close kin to rev-vdW-DF2, so their agreement shows little, and RPBE has no dispersion, so it binds large fragments too weakly. A star marks what is adsorbed. Each fragment is alone in its cell on a clean face, where a film that grows is crowded and rough. Energies are electronic, with no zero-point energy unless they say so. The slab is Ti24Si48, with its lowest 36 atoms held, in a cell of 1.11 nm² by 27.5 Å, with a dipole correction. Its k-mesh is 2×2 shifted for structures and 3×3 shifted for energies, which are extrapolated from a Gaussian smearing of 0.2 eV. Each energy had a search for lower electronic states. rev-vdW-DF2's also tested for a magnet, and the other methods have spin only where it found one. Free molecules and solids were relaxed in rev-vdW-DF2 too, in cells and meshes of their own, and each method has one cutoff for them and the slab. Atoms count as bonded within 1.22 times the sum of their covalent radii plus 0.1 Å, and hollows of different stacking aren't told apart. Wavenumbers are with the slab held still, so by the reduced mass the stretch of a bond to one of its atoms is too low, by up to about half where that atom is much the lighter.", "search": "The learned potential PET-MAD relaxed 112 starts, which were made by docking it at random sites. It then tried 96 changes to the lowest. Another learned potential relaxed 144 more starts. DFT relaxed 5 of the proposed structures.", "known_errors": ["Against 9 binding energies of H, O and small molecules on Ru, Rh and Ir, derived from measurements, the mean absolute error was 0.33 eV (29% of the mean size) in rev-vdW-DF2, 0.49 (43%) in r²SCAN+rVV10, 0.33 (29%) in optB88-vdW and 0.29 (25%) in RPBE. In rev-vdW-DF2, all of them were too strong. RPBE's error is mostly that of NH₃ and two alkanes, which it binds too weakly or not at all. In rev-vdW-DF2, 7 differences between them of over 0.2 eV (0.61 on average) were 25% off, and 100% had the right sign. So rev-vdW-DF2 missed our pass mark (0.2 eV and 25%, with differences under 50% off and 85% right in sign). Trends between faces are barely tested. No measured case had a halogen, a precursor or a large ligand, or was on Mo or a compound.", "A random 75 early fragments were searched again, about three times as hard and from another seed. In rev-vdW-DF2 that found a state over 0.1 eV lower (3% of a mean formation energy) in 6 of them, by at most 0.8 eV. The larger ones among them had had about 50 to 65 starts on PET-MAD, where later ones have 112."], "adsorption_energy_eV": {"reaction": "cyclo[CH2CH2CH2CH2CH2CH2](g) → cyclo[CH2CH2CH2CH2CH2CH2]*", "rev-vdW-DF2": -0.82, "r²SCAN+rVV10": -0.87, "optB88-vdW": -0.9, "RPBE": 0.05, "range": "0.95 eV, 144% of their mean size (0.08 eV without RPBE)", "signs": "differ, but only by RPBE's"}, "formation_energy_eV": {"reaction": "6 CH4(g) → cyclo[CH2CH2CH2CH2CH2CH2]* + 6 H2(g)", "rev-vdW-DF2": 2.99, "r²SCAN+rVV10": 3.47, "optB88-vdW": 2.93, "RPBE": 4.76, "range": "1.83 eV, 52% of their mean size (0.54 eV without RPBE)", "signs": "agree"}, "desorption": {"about": "Whole, by detailed balance with an ideal gas, assuming that every collision sticks with no barrier, on 15 sites a nm². It may react sooner. The adsorbate's atoms vibrate harmonically on a rigid slab, with imaginary modes and those under 50 cm⁻¹ raised to that, which understates the entropy of what is loosely bound.", "°C": [200, 300, 400], "rev-vdW-DF2_zero_point_change_on_adsorbing_eV": 0.01, "free_energy_of_adsorption_at_10_Pa_eV": {"rev-vdW-DF2": [0.35, 0.59, 0.82], "r²SCAN+rVV10": [0.3, 0.53, 0.77], "optB88-vdW": [0.28, 0.51, 0.74]}, "log10_rate_constant_per_s": {"rev-vdW-DF2": [7.7, 9.0, 10.0], "r²SCAN+rVV10": [7.1, 8.6, 9.6], "optB88-vdW": [6.9, 8.4, 9.4], "range": [0.8, 0.6, 0.6]}, "unbound_at_this_structure_or_too_weakly_bound_for_a_rate_in": ["RPBE"]}, "in_rev-vdW-DF2": {"bonded": "C to 1 Ti; H to 1 Ti", "bonds_to_the_slab_Å": {"C4–Ti(s)": [2.6], "H5–Ti(s)": [2.06]}, "own_bonds_Å": {"C1–C4": 1.53, "C4–C7": 1.53, "C7–C10": 1.53, "C10–C13": 1.53, "C1–C16": 1.53, "C13–C16": 1.53}, "bader_charge_e": -0.06, "bader_charges_e": {"C1": 0.04, "C4": -0.04, "C7": 0.04, "C10": 0.04, "C13": 0.05, "C16": 0.04}, "work_function_eV": {"clean": 4.38, "with_it": 3.9}, "d_band_centre_of_the_bonded_atoms_when_clean_eV": 0.95, "largest_move_of_a_slab_atom_Å": 0.06, "wavenumbers_cm-1": "25 39 52 78 93 126 246 279 402 421 447 561 770 794 818 850 857 878 949 993 1014 1019 1038 1068 1076 1167 1192 1231 1250 1255 1264 1302 1318 1329 1331 1339 1425 1427 1431 1435 1446 1526 2600 2789 2868 2899 2911 2916 2920 2962 2962 2965 2967 2968", "structure_Å": "C1 0.00 0.00 3.31; H2 0.76 -0.52 2.70; H3 -0.16 -0.62 4.21; C4 -1.32 0.11 2.55; H5 -1.12 0.80 1.67; H6 -1.68 -0.89 2.22; C7 -2.40 0.82 3.38; H8 -2.61 0.21 4.28; H9 -3.34 0.89 2.81; C10 -1.91 2.21 3.79; H11 -2.67 2.70 4.42; H12 -1.80 2.84 2.89; C13 -0.57 2.15 4.53; H14 -0.71 1.63 5.50; H15 -0.21 3.16 4.76; C16 0.49 1.40 3.71; H17 0.70 1.97 2.79; H18 1.43 1.32 4.27; Ti(s) -1.49 -0.33 -0.01"}, "run_times": ["a search for a fragment's poses with the learned potential PET-MAD (90 atoms): 707 s on 16 vCPUs (AMD EPYC).", "relaxations with a learned potential, and not DFT (90 atoms): 32 s on one shared H100.", "rev-vdW-DF2 relaxation of a slab, 6 runs (72 to 90 atoms): 31 to 511 s each on 16 vCPUs (AMD EPYC, Intel Xeon).", "rev-vdW-DF2 single point on a slab, with a search for lower electronic states, 3 runs (72 to 90 atoms): 82 to 1,055 s each on 16 vCPUs (AMD EPYC, Intel Xeon).", "r²SCAN+rVV10 single point on a slab, with a search for lower electronic states, 2 runs (72 to 90 atoms): 237 to 293 s each on 16 vCPUs (Intel Xeon).", "optB88-vdW single point on a slab, with a search for lower electronic states, 2 runs (72 to 90 atoms): 39 to 67 s each on 16 vCPUs (AMD EPYC, Intel Xeon).", "RPBE single point on a slab, with a search for lower electronic states, 2 runs (72 to 90 atoms): 38 to 40 s each on 16 vCPUs (AMD EPYC).", "rev-vdW-DF2 force constants of an adsorbate by finite differences in the DFT code, 3 runs (90 atoms): 483 to 639 s each on 16 vCPUs (AMD EPYC, Intel Xeon)."]}